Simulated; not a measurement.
{"formula": "BaSb2Se4", "space_group": "Cc", "property": "Bader charges", "method": {"name": "r²SCAN+rVV10, with Bader's analysis of the density", "program": "our DFT code", "known_error": "In our tests on over 100 crystals, our DFT code's and VASP's mean charges of an element differed by 0.01 e in the median, and by about 0.3 e at most, in perchlorates, where our DFT code's match a calculation with all the electrons."}, "notes": ["Sites are numbered by element in the order of the structure's list, and are given only where an element's atoms differ by 0.05 e or more.", "A Bader charge is not an oxidation state: in a salt it's usually smaller, and in an alloy it also counts how the atoms share the space.", "Our own script averages the atoms' charges, and gives any maximum of the density on a bond between two like atoms of a non-metal or metalloid to those atoms.", "The values leave out spin–orbit coupling.", "The remaining notes are on the crystal's structure and ground state.", "The gap in r²SCAN+rVV10 is typically 20 to 30% too narrow, by our tests."], "caution": "The crystal's structure or ground state is in some doubt; see the notes after the results.", "values": {"mean_charges_e": {"Ba": 1.47, "Sb": 1.01, "Se": -0.87}, "charges_of_unlike_sites_e": {"Se1": -0.85, "Se2": -0.94, "Se3": -0.82, "Se4": -0.88}, "mean_basin_volumes_Å3": {"Ba": 27.4, "Sb": 25.0, "Se": 32.9}}, "structure": {"cell": {"a": 9.149, "b": 14.2, "c": 7.637, "beta": 122.54}, "sites": [["Ba", "4a", 0, 0.1219, 0], ["Sb", "4a", -0.0184, 0.4739, 0.1887], ["Sb", "4a", 0.3086, 0.2501, 0.8432], ["Se", "4a", 0.0803, 0.2942, 0.3114], ["Se", "4a", 0.1497, 0.0911, 0.6759], ["Se", "4a", 0.2191, 0.4863, 0.0775], ["Se", "4a", 0.4159, 0.1871, 0.2125]], "relaxed_in": "r²SCAN+rVV10", "starting_structure": "a calculated one from the Alexandria database"}, "ground_state": {"method": "r²SCAN+rVV10", "program": "our DFT code", "energy_above_hull_meV_per_atom": 80, "magnetic_order": "none"}, "notes_on_the_results": {"notes": ["The remaining notes are on the crystal's structure and ground state.", "The crystal's relaxation moved far from the starting structure.", "The crystal lies 80 meV per atom above another structure of this formula, a measured one (COD 7222959) in space group P2_1/c."]}, "run_times": {"this_property": ["Our DFT code, r²SCAN+rVV10 single point with Bader charges (14 atoms, 96 k-points): 48 s on 16 vCPUs (Intel Xeon)."]}}